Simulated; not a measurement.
{"formula": "Y8Ge3AsTe3", "space_group": "R-3m", "property": "optical response and colour of a metal", "method": {"name": "r²SCAN+rVV10", "program": "dft", "known_error": "In our tests on 21 metals, its reflectance near 633 nm missed the measured one by 4 percentage points in the median, but by 19 to 28 in copper, TiN and AuAl₂, and in an earlier test by 38 in VN."}, "notes": ["The spectrum is that of independent particles, without local fields or spin–orbit coupling. The free electrons' damping isn't calculated, but taken as 0.1 eV. The transitions between bands are smeared by 0.1 eV, and their lifetimes, which would smooth peaks and dips, are left out.", "A reflectance is a flat surface's at normal incidence, and the colour is that of its mirror reflection in daylight. They and ε are means over polarisations. The film is free-standing and has that mean ε, and the sunlight is AM1.5G. The sphere is far smaller than the wavelength, and a value for a range is a mean over photon energy.", "The lowest plasmon is taken as the first energy at which ε₁ rises through zero with an ε₂ under 2, or under 5 if that zero is sharp. The strongest peak of energy loss can lie far higher. Over 8 eV ε₁ often grazes zero, so the plasmon can be many eV wide, and another zero could have counted. Its energy hasn't been tested against measurement."], "values": {"unscreened_plasma_energy_of_free_electrons_eV": 2.14, "least_unscreened_plasma_energy_over_polarisations_eV": 1.93, "polarisation_of_plasmon_and_onset": "across c", "lowest_plasmon_eV": 15.14, "interband_onset_eV": null, "reflectance_percent": {"450 nm": 34, "550 nm": 35, "633 nm": 39, "650 nm": 39}, "permittivity_at_633_nm": {"ε1": 6.8, "ε2": 12}, "interband_ε2": {"0.5 eV": 25, "0.75 eV": 8.9, "1 eV": 8.9, "1.25 eV": 8.8, "1.5 eV": 11, "2 eV": 12, "3 eV": 9.0, "5 eV": 8.8}, "colour_CIELAB": {"L*": 66, "a*": 5, "b*": 2, "C*": 6}, "sunlight_absorbed_by_an_opaque_piece_percent": 62, "daylight_through_a_10_nm_film_percent": 42, "width_of_hyperbolic_range_eV": 0.0, "absorption_of_a_small_sphere_in_water_um2_per_um3": {"400 to 700 nm": 15, "700 to 1350 nm": 5.9}, "mean_interband_ε2_from_800_to_2500_nm": 11}, "structure": {"cell": {"a": 8.39, "c": 20.894}, "sites": [["Y", "6c", 0, 0, 0.2401], ["Y", "18h", 0.1636, 0.8364, 0.0923], ["Ge", "9d", 0.5, 0, 0.5], ["As", "3b", 0, 0, 0.5], ["Te", "9e", 0.5, 0, 0]], "relaxed_in": "r²SCAN+rVV10", "starting_structure": "a calculated one from the Alexandria database"}, "ground_state": {"method": "r²SCAN+rVV10", "program": "dft", "energy_above_hull_meV_per_atom": 80, "magnetic_order": "none"}, "notes_on_the_results": {"notes": ["The free electrons' plasma energy is 2.14 eV (2.2 across c and 1.9 along c). The plasmon is given for light polarised across c, where the crystal conducts best. That polarisation's ε₁ first rises through zero at 0.76 eV, but with an ε₂ of 11 that is too damped to count as a plasmon. The lowest zero that is sharp, or has little loss, is the plasmon at 15.14 eV.", "Up to 8 eV, the mean ε₂ of the transitions between bands has a local peak of 12 at 2.0 eV. For light polarised across c, the ε₂ of the transitions between bands is already over 1 at 0.3 eV, the lowest energy that is looked at, so no onset is given. A clear window, in which it stays under 1 just above the plasmon, is looked for only where the plasmon lies under 5 eV.", "The absorption of a small sphere of it in water has no strong, clear peak between 0.5 and 5 eV, but rises to 46 μm² per μm³ by 5 eV. The sphere's plasmon needs ε₁ near −3.5 and a small ε₂.", "From 5.15 eV to 5.35 eV, ε₁ is negative for one polarisation and positive for another, and that is the widest of several such stretches. But to count as hyperbolic it has to be larger in size than ε₂ in both, and no such range is 0.05 eV wide. Within that stretch it comes nearest at 5.24 eV, where ε is 0.95 + 8.9i across c and −0.30 + 7.7i along c."]}, "run_times": {"this_property": ["r²SCAN+rVV10 single point with independent-particle optics (15 atoms, 196 k-points, 255 bands, k·p interpolation between the k-points): 65 s on 16 vCPUs (Intel Xeon)."]}}